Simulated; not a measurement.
{"material": "amorphous Fe₄₈B₃₀Co₂₂", "nominal_atomic_percent": {"B": 30.0, "Co": 22.0, "Fe": 48.0}, "how_its_cells_were_made": "The learned potential PET-OMat-S 1.0 cooled 4 melts of about 100 atoms (starting temperature 2500 to 2600 K) at 69 to 73 K/ps, with its pressure corrected to DFT's, to 45% of their starting temperature, and then to 300 K in a few ps. VASP, in r²SCAN at one k-point, with collinear spin from a ferromagnetic start, then relaxed each glass's atoms and volume at 0 K. So fast a quench leaves more disorder than a real glass has, and the composition may really crystallise or unmix.", "cell": "Number 3 of 4. One cell's values scatter about the glass's.", "atoms_in_the_cell": {"B": 30, "Co": 22, "Fe": 48}, "structure": {"method": "A learned potential's quench, relaxed in r²SCAN by VASP.", "cubic_cell_side_angstrom": 9.897, "positions_angstrom": {"B": [[8.89, 0.08, 2.22], [7.11, 0.41, 8.51], [5.64, 6.61, 6.31], [1.8, 2.05, 6.28], [8.66, 4.17, 3.58], [8.02, 8.18, 3.12], [4.42, 8.74, 8.26], [0.22, 3.0, 3.13], [4.33, 1.5, 3.86], [2.55, 6.73, 3.94], [7.57, 5.9, 1.1], [5.68, 0.18, 1.18], [2.78, 0.52, 3.78], [8.9, 0.36, 8.65], [6.95, 6.82, 9.49], [0.74, 5.34, 0.55], [2.09, 9.23, 9.6], [4.0, 5.93, 6.75], [5.0, 5.39, 2.8], [9.0, 2.6, 6.95], [1.43, 8.02, 6.49], [4.69, 2.72, 7.17], [7.45, 1.28, 4.66], [9.45, 6.43, 1.32], [8.98, 7.6, 4.41], [7.49, 2.76, 1.05], [5.13, 8.23, 3.78], [2.86, 3.41, 9.81], [5.04, 8.01, 5.53], [4.26, 9.2, 6.54]], "Co": [[6.99, 4.39, 9.6], [5.87, 1.97, 9.76], [3.29, 8.61, 4.71], [0.65, 8.97, 8.07], [1.0, 7.75, 4.56], [2.87, 2.51, 7.97], [4.68, 4.04, 8.83], [1.62, 3.66, 1.63], [8.26, 8.37, 8.62], [3.85, 7.15, 2.5], [4.44, 6.22, 4.71], [9.03, 5.81, 5.52], [5.37, 5.96, 0.75], [2.75, 7.45, 7.97], [9.08, 4.3, 1.49], [2.6, 5.02, 8.04], [5.99, 8.79, 9.56], [6.7, 5.24, 4.58], [0.84, 3.84, 6.58], [9.79, 1.98, 5.12], [0.51, 1.53, 7.81], [4.41, 9.71, 2.66]], "Fe": [[1.36, 6.3, 2.32], [1.3, 0.11, 5.43], [2.92, 5.58, 0.42], [8.08, 8.02, 1.05], [8.9, 9.71, 4.33], [6.78, 2.68, 7.59], [8.24, 2.11, 3.0], [2.13, 2.57, 4.22], [7.91, 3.39, 5.36], [8.02, 0.7, 6.64], [8.52, 4.45, 7.59], [3.98, 0.42, 9.88], [3.4, 3.93, 5.92], [0.44, 6.32, 7.58], [2.15, 6.09, 5.84], [3.6, 1.24, 5.76], [6.3, 7.03, 2.56], [8.9, 5.98, 9.35], [7.42, 6.44, 7.35], [7.64, 0.61, 0.68], [1.03, 7.43, 0.1], [1.82, 1.46, 0.07], [0.84, 0.91, 2.94], [5.23, 0.79, 7.66], [6.34, 8.59, 7.12], [6.98, 7.66, 4.85], [5.79, 1.93, 2.35], [4.49, 3.78, 1.28], [5.64, 0.05, 4.97], [3.73, 7.89, 0.29], [5.75, 4.6, 6.72], [5.79, 2.31, 5.44], [0.77, 3.81, 9.07], [2.67, 0.12, 7.68], [0.1, 9.67, 0.43], [0.07, 8.22, 2.5], [3.17, 1.89, 2.04], [9.09, 8.21, 6.36], [0.79, 4.74, 4.19], [5.08, 6.56, 8.42], [6.85, 9.74, 2.92], [6.79, 4.32, 2.39], [4.76, 3.59, 3.88], [8.53, 6.16, 3.07], [2.26, 9.11, 1.88], [3.0, 4.81, 3.17], [9.68, 2.04, 1.14], [8.47, 2.38, 9.07]]}}, "density": {"method": "The volume that VASP's r²SCAN gave after the learned potential's quench.", "known_error": "Against 31 measured amorphous metals it was 3% high on average, and its root-mean-square error in a change was 9%.", "g_per_cm3": 7.37}}